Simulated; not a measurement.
{"formula": "Sr9Sn3N2", "space_group": "P-3m1", "property": "magnetic moments under pressure", "method": {"name": "r²SCAN, from cells of slightly less and more volume with the shape and atoms relaxed, at 0 K", "program": "dft", "known_error": "In our tests of r²SCAN on three strongly magnetic metals, the net moment's fall with pressure was within 12% of the measured one in two of them, but three times too small in YFe₂, and in 29 crystals whose d ln m/d ln V was 1 or more, another meta-GGA found no magnetic order in half, and typically differed by a factor of two in the rest."}, "notes": ["The values leave out spin–orbit coupling."], "caution": "The crystal's structure or ground state is in some doubt; see the notes after the results.", "structure": {"cell": {"a": 7.44, "c": 9.137}, "sites": [["Sr", "3e", 0.5, 0, 0], ["Sr", "6i", 0.1746, 0.8254, 0.322], ["Sn", "1a", 0, 0, 0], ["Sn", "2d", "1/3", "2/3", 0.6626], ["N", "2d", "1/3", "2/3", 0.1708]], "relaxed_in": "r²SCAN", "starting_structure": "a calculated one from the Alexandria database"}, "values": {"log_moment_slope_with_log_volume": 0.02, "hydrostatic_bulk_modulus_GPa": 34.5}, "ground_state": {"method": "r²SCAN", "program": "dft", "energy_above_hull_meV_per_atom": 0, "magnetic_order": "ferromagnetic"}, "notes_on_the_results": {"notes": ["With 2% less and more volume (steps of 0.02 in ln V), and the shape and atoms relaxed, in the same magnetic order, the pressure changes by +0.72 and −0.66 GPa, which is a bulk modulus of 34.5 GPa. Each 1% of volume changes a by 0.33% and c by 0.33%.", "The integral of the spin density's size, which is 0.07 μB per atom, changes by −0.13% when squeezed and by −0.05% when stretched, so d ln m/d ln V is 0.02. The net moment changes by +0.002 and −0.003 μB per formula unit.", "The remaining notes are on the crystal's structure and ground state.", "DFT often gives a metal weak moments that the real one lacks, so this one's may not be real."]}, "run_times": {"this_property": ["r²SCAN relaxation in a fixed cell, 5 runs (14 atoms, 288 k-points, spin-polarised): from 24 s (1 step) to 51 s (4 steps) on 16 vCPUs (AMD EPYC), summing to 3.3 min."]}}